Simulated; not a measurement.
{"formula": "Sc6GaBi2", "space_group": "P-62m", "property": "a calculation that gave no result", "of": {"calculation": "magnetocrystalline anisotropy", "settings": {"functional": "r2SCAN", "self-consistent": false}}, "method": {"name": "magnetocrystalline anisotropy, for the crystal as relaxed in r²SCAN", "program": "dft"}, "notes": ["The remaining notes are on the crystal's structure and ground state.", "r²SCAN can give a metal moments that are too large, or that the real one lacks, and can choose the wrong order."], "structure": {"cell": {"a": 7.684, "c": 4.181}, "sites": [["Sc", "3f", 0.3972, 0, 0], ["Sc", "3g", 0.7637, 0, 0.5], ["Ga", "1a", 0, 0, 0], ["Bi", "2d", "1/3", "2/3", 0.5]], "relaxed_in": "r²SCAN", "starting_structure": "a calculated one from the Alexandria database"}, "ground_state": {"method": "r²SCAN", "program": "dft", "energy_above_hull_meV_per_atom": 0, "magnetic_order": "ferromagnetic"}, "notes_on_the_results": {"notes": ["The anisotropy is not settled, since the spins' response to spin–orbit coupling could not be solved."]}, "run_times": {"this_calculation": ["r²SCAN single point with force-theorem magnetic anisotropy, stopped by an error (9 atoms, 225 k-points, spin-polarised): 48 s on 16 vCPUs (AMD EPYC)."]}}